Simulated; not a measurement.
{"formula": "InCrWO6", "space_group": "P-31c", "property": "Bader charges", "method": {"name": "r²SCAN+U (U = 1 eV on Cr and 3 eV on W), with Bader's analysis of the density", "program": "our DFT code", "known_error": "In our tests on over 100 crystals, our DFT code's and VASP's mean charges of an element differed by 0.01 e in the median, and by about 0.3 e at most, in perchlorates, where our DFT code's match a calculation with all the electrons."}, "notes": ["A Bader charge is not an oxidation state: in a salt it's usually smaller, and in an alloy it also counts how the atoms share the space.", "Our own script averages the atoms' charges, and gives any maximum of the density on a bond between two like atoms of a non-metal or metalloid to those atoms.", "The values leave out spin–orbit coupling.", "The remaining notes are on the crystal's structure and ground state.", "In our tests on oxides, the gap in r²SCAN with a U missed measured ones by 0.5 eV on average, and was about as often too wide as too narrow.", "r²SCAN+U can choose the wrong magnetic order, or give one to a crystal that really has none."], "structure": {"cell": {"a": 5.061, "c": 9.218}, "sites": [["In", "2b", 0, 0, 0], ["Cr", "2c", "1/3", "2/3", 0.25], ["W", "2d", "2/3", "1/3", 0.25], ["O", "12i", 0.0097, 0.358, 0.6356]], "relaxed_in": "r²SCAN+U (U = 1 eV on Cr and 3 eV on W)", "starting_structure": "a calculated one from the Alexandria database"}, "values": {"mean_charges_e": {"In": 2.08, "Cr": 1.88, "W": 3.22, "O": -1.2}, "mean_basin_volumes_Å3": {"In": 11.7, "Cr": 7.6, "W": 8.4, "O": 12.4}}, "ground_state": {"method": "r²SCAN+U", "program": "our DFT code", "energy_above_hull_meV_per_atom": 10, "magnetic_order": "antiferromagnetic"}, "run_times": {"this_property": ["Our DFT code, r²SCAN+U single point with Bader charges (18 atoms, 256 k-points, spin-polarised): 45 s on 16 vCPUs (AMD EPYC)."]}}